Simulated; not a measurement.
{"formula": "HfVN", "space_group": "P4/nmm", "property": "relaxed structure and formation energy", "method": {"name": "r²SCAN", "program": "dft", "known_error": "On compounds other than oxides and halides in our tests, it missed measured formation enthalpies by 0.06 eV per atom and volumes by 1.6% on average. Its competing phases and elements may have used any of our builds. Put on one zero, their energies agreed within 0.13 meV per atom in nine of ten, but about one magnetic run in fifty ended in another state."}, "notes": ["A learned potential took the relaxation's first steps, and DFT finished it. No distortion of lower symmetry was looked for, except any that an order of spins or orbitals brings, so the crystal may be unstable against one.", "The values with spin–orbit coupling rest on a further run, with no atom moved. All the others leave it out.", "The hull is built from a list of measured and predicted phases of these elements, in the same method. Most of those were relaxed by a learned potential and then loosely by DFT, which in a few left the potential's cell as it was.", "In our tests the cohesive energies of 22 transition metals missed by 0.4 eV per atom on average, and a compound carries its elements' errors in proportion.", "The states at the Fermi level are averaged over about 0.1 eV.", "The formation energy is relative to hcp Hf, bcc V and N₂ molecules.", "Our list of phases has no other structure of this formula, so none was compared."], "values": {"formation_energy_eV_per_atom": -1.367, "energy_above_hull_meV_per_atom": 0, "cohesive_energy_eV_per_atom": 6.64, "band_gap_eV": 0.0, "states_at_fermi_level_per_eV_per_atom": 0.33, "unenhanced_sommerfeld_coefficient_mJ_per_K2_per_mol_of_atoms": 0.77, "density_g_per_cm3": 10.88, "volume_Å3_per_atom": 12.39, "magnetic_order": "none", "formation_energy_with_spin_orbit_eV_per_atom": -1.365, "band_gap_with_spin_orbit_eV": 0.0, "states_at_fermi_level_with_spin_orbit_per_eV_per_atom": 0.33, "dimensions_of_bonding": 3, "is_polar": false, "nearest_neighbours_Å": {"V–N": 2.07, "Hf–N": 2.25}, "neighbours": {"Hf": "5 N (1 at 2.25 and 4 at 2.26 Å), 5 V (4 at 2.97 and 1 at 2.99 Å) and 8 Hf (4 at 3.19 and 4 at 3.28 Å)", "V": "1 N at 2.07 Å, 8 V (4 at 2.49 and 4 at 3.19 Å) and 5 Hf (4 at 2.97 and 1 at 2.99 Å)", "N": "1 V at 2.07 Å and 5 Hf (1 at 2.25 and 4 at 2.26 Å) [NVHf₅ octahedron, angles 87 to 93°]"}, "lowest_mixture_of_other_formulas": [{"formula": "HfN", "space_group": "P6_3/mmc", "share_of_atoms": 0.417, "formation_energy_eV_per_atom": -1.918, "structure_is_from": "OQMD"}, {"formula": "V8N", "space_group": "P4_2/mnm", "share_of_atoms": 0.375, "formation_energy_eV_per_atom": -0.387, "structure_is_from": "the Materials Project"}, {"formula": "Hf3N2", "space_group": "R-3m", "share_of_atoms": 0.208, "formation_energy_eV_per_atom": -1.608, "structure_is_from": "the Materials Project"}], "energy_above_that_mixture_meV_per_atom": -88}, "structure": {"origin_choice": 2, "cell": {"a": 3.189, "c": 7.308}, "sites": [["Hf", "2c", 0.25, 0.25, 0.163], ["V", "2c", 0.25, 0.25, 0.5716], ["N", "2c", 0.25, 0.25, 0.8553]], "relaxed_in": "r²SCAN", "before_relaxation": {"source": "a guess, made by putting other elements into another crystal's structure, and relaxing or resizing it with learned potentials", "space_group": "P4/nmm", "origin_choice": 2, "cell": {"a": 3.176, "c": 7.336}, "sites": [["Hf", "2c", 0.25, 0.25, 0.1598], ["V", "2c", 0.25, 0.25, 0.5726], ["N", "2c", 0.25, 0.25, 0.8568]]}}, "notes_on_the_results": {"notes": ["Through its 5 N, Hf shares edges with 8 Hf, and corners with 4 Hf (Hf–N–Hf 173°). That count leaves out V.", "The HfN in the mixture lies 39 meV per atom below a measured form, which is in space group Fm-3m (COD 1539063).", "The relaxed crystal is itself among the listed phases, one built by analogy with a form of HfMoN.", "No lower state came from starting with parallel or opposed spins."]}, "run_times": {"relaxation_and_ground_state": ["The learned potential PET-OMat, first guess at the structure, which DFT may not use (6 atoms): 8 s on 4 vCPUs (Intel Xeon).", "r²SCAN single point, 11 runs: from 7 s (6 atoms, 432 k-points, light settings) to 39 s (12 atoms, 216 k-points, spin-polarised, light settings) on 4 vCPUs (AMD EPYC), summing to 3.3 min.", "r²SCAN single point (12 atoms, 256 k-points, spin-polarised, light settings): 13 s on 16 vCPUs (AMD EPYC).", "r²SCAN relaxation (6 atoms, 576 k-points, 6 steps): 19 s on 4 vCPUs (AMD EPYC).", "r²SCAN single point with band energies (6 atoms, 576 k-points, bands at 270 k-points): 15 s on 4 vCPUs (AMD EPYC).", "r²SCAN single point with density of states (6 atoms, 324 k-points, 2,592-point k-mesh for the density of states): 12 s on 4 vCPUs (AMD EPYC).", "r²SCAN+SOC single point with density of states (6 atoms, 324 k-points, 2,592-point k-mesh for the density of states): 16 s on 16 vCPUs (AMD EPYC).", "Together these used 25 vCPU-minutes."]}}